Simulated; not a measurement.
{"formula": "Pt2InS3", "space_group": "P-3m1", "property": "electric field gradients and quadrupole couplings", "method": {"name": "r²SCAN", "program": "our DFT code", "known_error": "In our tests on 74 crystals, 83 quadrupole couplings of various elements lay typically 10% from the measured ones, and within 25% four times in five, though small ones can be far off."}, "notes": ["The gradients are for atoms at rest. Vzz is the tensor's principal value of largest size. A coupling is the size of eQVzz/h, for the isotope's tabulated quadrupole moment Q (Stone, IAEA, INDC(NDS)-0833, 2021). A site's number counts its element's sites in the structure's order.", "Spin–orbit coupling is left out, which can move the gradients at and beside Pt and In. In our tests it moved some heavy elements' by next to nothing, and Bi's in Bi₂Se₃ by over half."], "caution": "Some of these results are doubtful; see the notes after them.", "values": {"sites": {"Pt1": {"Vzz_1e21_V_per_m2": null}, "Pt2": {"Vzz_1e21_V_per_m2": null}, "In": {"Vzz_1e21_V_per_m2": -8.01, "asymmetry": 0.0, "Vzz_axis": "along c", "isotope": "115In", "quadrupole_coupling_size_MHz": 149, "highest_NQR_line_MHz": 24.9}, "S": {"Vzz_1e21_V_per_m2": -4.75, "asymmetry": 0.47, "isotope": "33S", "quadrupole_coupling_size_MHz": 7.97, "highest_NQR_line_MHz": 4.13}}}, "structure": {"cell": {"a": 7.231, "c": 5.167}, "sites": [["Pt", "1a", 0, 0, 0], ["Pt", "3e", 0.5, 0, 0], ["In", "2d", "1/3", "2/3", 0.377], ["S", "6i", 0.1727, 0.8273, 0.7728]], "relaxed_in": "r²SCAN", "starting_structure": "a calculated one, made by putting other elements into a structure from the Materials Project or the Crystallography Open Database and relaxing it with the learned potential PET-OMat"}, "ground_state": {"method": "r²SCAN", "program": "our DFT code", "energy_above_hull_meV_per_atom": 95, "magnetic_order": "none"}, "repeats": [{"of": "a calculation of field gradients", "report": ["Where the record gives no value, any figure that this repeat has for it isn't a value either.", "Electric field gradients at In, by VASP in r²SCAN, for the crystal at rest. Vzz is the tensor's principal value of largest size, in 10²¹ V/m², and η its asymmetry. C_Q is the size of eQVzz/h, for ¹¹⁵In, which has spin 9/2 and Q = +772 mb. Every atom is held where it was in our DFT code's calculation of the field gradients.", "In: Vzz = −7.33 along c and η = 0, so ¹¹⁵In has C_Q = 137 MHz and its highest NQR line at 22.8 MHz.", "Vzz at other sites: Pt1 +11.6, Pt2 +35.6, S −4.66. Vzz at Pt is unsure, since it's what is left of large parts that cancel, on which our codes have disagreed.", "Spin–orbit coupling is left out, which can move the gradients at and beside Pt and In.", "In our tests in r²SCAN, gradients of over 10²¹ V/m² differed between the two codes by 2.5% in the median, and by 14% or more at one site in ten.", "The number of sites follows from the structure, which the repeat holds, so it isn't checked."]}], "notes_on_the_results": {"notes": ["In 10²¹ V/m², Vzz comes out as +5.82 (asymmetry 0.00) at Pt1 and +16.9 (asymmetry 0.36) at Pt2. That isn't given as a value, since it's what is left of large parts that cancel, on which our codes have disagreed.", "By Löwdin's projections, In's p orbital along the axis of Vzz holds 0.55 electrons, and the two across it 0.43 each on average. These counts move charge from anions to cations, so they compare only between sites with like neighbours, and to about 0.03 electron. In our tests an imbalance of under 0.2 electron followed the gradient poorly.", "At S, a coarser mesh of k-points may change the gradient by up to a quarter, or by 0.04 × 10²¹ V/m² where it is small."]}, "run_times": {"this_property": ["Our DFT code, r²SCAN single point with electric field gradients (12 atoms, 975 k-points): 11 s on 16 vCPUs (AMD EPYC).", "Our DFT code, r²SCAN single point with electric field gradients (12 atoms, 480 k-points): 20 s on 4 vCPUs (AMD EPYC).", "Our DFT code, r²SCAN single point (12 atoms, 480 k-points): 27 s on 4 vCPUs (AMD EPYC).", "Together these used 6.1 vCPU-minutes."]}}